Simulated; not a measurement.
{"formula": "Sc2O3", "space_group": "Ia-3", "property": "a dopant's or impurity's charge states, levels and formation energy", "of": {"defect": "interstitial Fe"}, "series": ["Guests between the atoms in Sc2O3 (Ia-3)", "Fe between the atoms in different crystals"], "results": {"r²SCAN": {"method": {"name": "r²SCAN supercell at one k-point, searched from several starting structures in PBEsol, corrected for its size, and set against HSE06's band edges, with the energies of the states that are stable or nearly so from a larger supercell of 160 atoms", "program": "VASP 6.6.1 for the supercells and the alignment of the band edges, and our DFT code for the host's permittivities, gap in HSE06 and competing phases, with our own scripts for the search, the relaxations and the size correction", "known_error": "As it's run here, against 10 measured levels of interstitials (all in Si or Ge), this method was 0.08 eV off on average, or 7% of the gap (18% at worst), where guessing mid-gap is 27% off. Any that it didn't find in the gap (2) count as at its edge. That passed our mark. The tests of the method as it's run here weren't blind: the calculation, and our rules for which values count, were refined after results on those cases had been seen, though nothing was fitted to them. Formation energies were checked only for 8 interstitial 3d metals in Si, and were 0.43 eV (16%) from measured ones on average, and mostly too low.", "formation_energies": "They are VASP's, all lowered by 0.11 eV, which is our DFT code's difference from it on single points at a charge of +1, each with its own elements. That is because VASP's PAW files here are lighter. At a charge of +5 the shifted energy still lies about 0.46 eV above our DFT code's."}, "values": {"host_band_gap_in_HSE06_eV": 5.69, "stable_charges": [5, 4, 3, 2, 1, 0, -2], "transition_levels": [{"charges": "+5/+4", "above_valence_band_eV": 0.03, "below_conduction_band_eV": 5.66}, {"charges": "+4/+3", "above_valence_band_eV": 0.59, "below_conduction_band_eV": 5.1}, {"charges": "+3/+2", "above_valence_band_eV": 1.82, "below_conduction_band_eV": 3.88}, {"charges": "+2/+1", "above_valence_band_eV": 2.75, "below_conduction_band_eV": 2.95}, {"charges": "+1/0", "above_valence_band_eV": 4.39, "below_conduction_band_eV": 1.3}, {"charges": "0/-2", "above_valence_band_eV": 5.53, "below_conduction_band_eV": 0.16}], "formation_energy_with_fermi_level_at_valence_band_top_eV": {"+5": -5.27, "+4": -5.24, "+3": -4.64, "+2": -2.83, "+1": -0.08, "0": 4.31, "-1": 10.12, "-2": 15.37}, "formation_energy_with_fermi_level_in_mid_gap_eV": 2.77, "growth_for_these_energies": {"favours_the_defect": "most", "chemical_potentials_from_elements_at_0_K_eV": {"Fe": 0.0}, "in_equilibrium_with": ["elemental Fe"]}, "unpaired_electrons": {"+5": 3, "+4": 2, "+3": 1, "+2": null, "+1": 3, "0": 2, "-2": 0}, "capture_of_a_carrier": {"charge_before": 3, "captures": "electron", "zero_phonon_line_eV": 3.88, "relaxation_energy_eV": 0.81, "mean_phonon_energy_meV": 68, "huang_rhys_factor": 12.0, "classical_barrier_to_nonradiative_capture_eV": 2.89, "emission_peak_if_radiative_eV": 3.06, "emission_width_at_300_K_eV": 0.59}}, "bader_charges": {"method": "Bader's partition of r²SCAN's density in our DFT code, on VASP's structures and spins, in units of e. They are usually much smaller than formal charges.", "by_the_cell's_charge": {"+5": {"guest": 1.85, "nearest_neighbours": [{"element": "O", "count": 6, "mean_charge": -1.19, "in_the_perfect_crystal": -1.4}]}, "+4": {"guest": 1.65, "nearest_neighbours": [{"element": "O", "count": 6, "mean_charge": -1.25, "in_the_perfect_crystal": -1.4}]}, "+3": {"guest": 1.43, "nearest_neighbours": [{"element": "O", "count": 6, "mean_charge": -1.31, "in_the_perfect_crystal": -1.4}]}, "+2": {"guest": 1.1, "nearest_neighbours": [{"element": "O", "count": 6, "mean_charge": -1.35, "in_the_perfect_crystal": -1.4}]}, "+1": {"guest": 0.89, "nearest_neighbours": [{"element": "Sc", "count": 6, "mean_charge": 2.04, "in_the_perfect_crystal": 2.09}, {"element": "O", "count": 6, "mean_charge": -1.39, "in_the_perfect_crystal": -1.4}]}, "0": {"guest": 0.51, "nearest_neighbours": [{"element": "Sc", "count": 6, "mean_charge": 2.01, "in_the_perfect_crystal": 2.09}, {"element": "O", "count": 6, "mean_charge": -1.39, "in_the_perfect_crystal": -1.4}]}, "−2": {"guest": -0.1, "nearest_neighbours": [{"element": "O", "count": 3, "mean_charge": -1.37, "in_the_perfect_crystal": -1.4}]}}}, "second_code": {"method": "Our DFT code repeated the stable states in r²SCAN as single points on VASP's structures and spins, with its own PAW files and its own energies of the elements. It then searched each for a lower electronic state, with the spin free and the atoms held. The structures, the band edges, any change in a larger supercell and any hydrogen-like estimate are taken from the first calculation, so those aren't checked.", "levels_above_valence_band": {"(+5/+4)": {"VASP_eV": 0.03, "dft_eV": 0.17, "difference_as_percent_of_the_gap": 2.3}, "(+4/+3)": {"VASP_eV": 0.59, "dft_eV": 0.73, "difference_as_percent_of_the_gap": 2.5}, "(+3/+2)": {"VASP_eV": 1.82, "dft_eV": 1.97, "difference_as_percent_of_the_gap": 2.7}, "(+2/+1)": {"VASP_eV": 2.75, "dft_eV": 2.77, "difference_as_percent_of_the_gap": 0.5}, "(+1/0)": {"VASP_eV": 4.39, "dft_eV": 4.41, "difference_as_percent_of_the_gap": 0.3}, "(0/−2)": {"VASP_eV": 5.53, "dft_eV": 5.52, "difference_as_percent_of_the_gap": -0.1}}, "formation_energy_from_the_elements_in_mid_gap": {"VASP_eV": 2.88, "dft_eV": 2.77, "difference_as_percent": -3.9}, "search_by_charge": {"+5": "It found no state more than 0.05 eV lower.", "+4": "It found no state more than 0.05 eV lower.", "+3": "It found no state more than 0.05 eV lower.", "+2": "It found a state 0.07 eV below its first run, with no net spin.", "+1": "It found no state more than 0.05 eV lower.", "0": "It found no state more than 0.05 eV lower.", "−2": "It found no state more than 0.05 eV lower."}}, "g0w0": {"method": "Our DFT code ran G₀W₀ from r²SCAN, without spin–orbit coupling, on the host's own cell, with a k-mesh of 2×2×2, and on the defect's closed shells, with the supercell's 80 sites and one k-point. A closed shell's quasiparticle gives the level with the atoms held, and our own code corrects that for the cell's size, taking its charge as a point. VASP's energy of the relaxation that follows is added where an electron leaves, and subtracted where one arrives. A level that takes several electrons at once is the mean of its steps. These levels weren't converged in the cell's size or checked against measurements, and a d or f level can depend strongly on the functional from which G₀W₀ starts.", "host's_gap_eV": 6.34, "levels": {"(+3/+2)": {"r²SCAN's_level_as_percent_of_HSE06's_gap": 32, "G₀W₀'s_level_above_its_valence_band_eV": 1.96, "as_percent_of_its_gap": 31, "steps": [{"from_charge": 2, "to_charge": 3, "G₀W₀'s_level_with_the_atoms_held_eV": 1.22, "r²SCAN's_relaxation_energy_eV": 0.82, "change_in_a_larger_supercell_eV": -0.08}]}}}}, "HSE06": {"method": {"name": "HSE06 supercell at one k-point, with the atoms relaxed from where r²SCAN left them after a search in PBEsol, and also from where the other hybrid did, and corrected for its size, with r²SCAN's changes of energy in a larger supercell of 160 atoms", "program": "Our DFT code, after the semilocal runs in VASP 6.6.1, with our own scripts for the search, the relaxations and the size correction", "known_error": "As it's run here, against 9 measured levels of interstitials (all in Si or Ge), this method was 0.13 eV off on average, or 12% of the gap (28% at worst), where guessing mid-gap is 26% off. Any that it didn't find in the gap (2) count as at its edge. That missed our pass mark, since it lacked over a fifth of the levels. It gave no value for 1 more. The tests of the method as it's run here weren't blind: the calculation, and our rules for which values count, were refined after results on those cases had been seen, though nothing was fitted to them."}, "values": {"host_band_gap_eV": 5.71, "stable_charges": [4, 3, 2, 1, 0], "transition_levels": [{"charges": "+4/+3", "above_valence_band_eV": 0.51, "below_conduction_band_eV": 5.2}, {"charges": "+3/+2", "above_valence_band_eV": 1.6, "below_conduction_band_eV": 4.11}, {"charges": "+2/+1", "above_valence_band_eV": 3.04, "below_conduction_band_eV": 2.68}, {"charges": "+1/0", "above_valence_band_eV": 4.96, "below_conduction_band_eV": 0.75}], "capture_of_a_carrier": {"charge_before": 1, "captures": "hole", "zero_phonon_line_eV": 3.04, "relaxation_energy_eV": 0.93, "mean_phonon_energy_meV": 70, "huang_rhys_factor": 13.3, "classical_barrier_to_nonradiative_capture_eV": 1.19, "emission_peak_if_radiative_eV": 2.1, "emission_width_at_300_K_eV": 0.64}}}, "DD-RSH-CAM": {"method": {"name": "DD-RSH-CAM supercell at one k-point, with the atoms relaxed from where r²SCAN left them after a search in PBEsol, and also from where the other hybrid did, and corrected for its size, with r²SCAN's changes of energy in a larger supercell of 160 atoms", "program": "Our DFT code, after the semilocal runs in VASP 6.6.1, with our own scripts for the search, the relaxations and the size correction", "known_error": "As it's run here, against 9 measured levels of interstitials (all in Si or Ge), this method was 0.23 eV off on average, or 20% of the gap (54% at worst), and mostly too high, where guessing mid-gap is 26% off. Any that it didn't find in the gap (2) count as at its edge. That missed our pass mark, since it lacked over a fifth of the levels. It gave no value for 1 more. The tests of the method as it's run here weren't blind: the calculation, and our rules for which values count, were refined after results on those cases had been seen, though nothing was fitted to them."}, "values": {"host_band_gap_eV": 7.28, "stable_charges": [4, 3, 2, 1, 0, -1, -2], "transition_levels": [{"charges": "+4/+3", "above_valence_band_eV": 0.17, "below_conduction_band_eV": 7.1}, {"charges": "+3/+2", "above_valence_band_eV": 2.82, "below_conduction_band_eV": 4.46}, {"charges": "+2/+1", "above_valence_band_eV": 4.73, "below_conduction_band_eV": 2.55}, {"charges": "+1/0", "above_valence_band_eV": 6.47, "below_conduction_band_eV": 0.8}, {"charges": "0/-1", "above_valence_band_eV": 6.94, "below_conduction_band_eV": 0.34}, {"charges": "-1/-2", "above_valence_band_eV": 7.12, "below_conduction_band_eV": 0.15}], "capture_of_a_carrier": {"charge_before": 3, "captures": "electron", "zero_phonon_line_eV": 4.46, "relaxation_energy_eV": 1.31, "mean_phonon_energy_meV": 73, "huang_rhys_factor": 17.9, "classical_barrier_to_nonradiative_capture_eV": 1.89, "emission_peak_if_radiative_eV": 3.15, "emission_width_at_300_K_eV": 0.77}}}}, "agreement": "The functionals r²SCAN, HSE06 and DD-RSH-CAM agree that this defect can turn positive (a donor level), but not on whether it can also turn negative (an acceptor level): in r²SCAN it is stable at a charge of +5, +4, +3, +2, +1, 0 and −2; in HSE06 at +4, +3, +2, +1 and 0; in DD-RSH-CAM at +4, +3, +2, +1, 0, −1 and −2. A level counts here however deep it is, and needn't dope the crystal. Of the levels that can be compared, (+2/+1) differs most: r²SCAN, HSE06 and DD-RSH-CAM put it 48%, 53% and 65% of the way up their gaps, and differ by 17% of the gap. These results aren't independent: the hybrids start from r²SCAN's structures and spins, or from each other's, and try no other charge, and r²SCAN takes HSE06's band edges. At a charge of +4 their spins differ, with a net moment of 2 μB in r²SCAN, 2 μB in HSE06 and 4 μB in DD-RSH-CAM. At a charge of +3 their spins differ, with a net moment of 1 μB in r²SCAN, 5 μB in HSE06 and 5 μB in DD-RSH-CAM. At a charge of +2 their spins differ, with a net moment of 0 μB in r²SCAN, 4 μB in HSE06 and 4 μB in DD-RSH-CAM. At a charge of −2 their spins differ, with a net moment of 0 μB in r²SCAN, 0 μB in HSE06 and 2 μB in DD-RSH-CAM.", "formation_energy_from_the_elements_in_mid_gap": {"about": "The guest comes from its element at 0 K, and any atom that it replaces returns to its own, so no compound limits their chemical potentials. The Fermi level is in the middle of HSE06's gap, and each method has its own lowest charge there. The elements have r²SCAN's structures and magnetic orders in each method, but for weak moments and moves worth under 0.05 eV, and any change that r²SCAN found in a larger supercell is added in each. Unless it's noted otherwise, the r²SCAN and rev-vdW-DF2 values are VASP's, shifted by our DFT code's difference from it on single points in r²SCAN. The HSE06 value comes from the same code and supercells as its levels, with no dispersion forces. The rev-vdW-DF2 value comes from single points in VASP on r²SCAN's structures and spins, at each charge within 0.5 eV of the lowest in r²SCAN. HSE06's and rev-vdW-DF2's formation energies haven't been checked against measurements. The charge in mid-gap is +1 in r²SCAN, +2 in HSE06, +2 in rev-vdW-DF2. HSE06's value rests on elemental Fe, and a hybrid is poorly suited to a magnetic metal.", "r²SCAN": {"program": "VASP, shifted towards our DFT code", "charge": 1, "energy_eV": 2.77}, "HSE06": {"program": "our DFT code", "charge": 2, "energy_eV": 2.11, "by_charge_with_fermi_level_at_valence_band_top_eV": {"+4": -5.71, "+3": -5.2, "+2": -3.6, "+1": -0.56, "0": 4.4}}, "rev-vdW-DF2": {"program": "VASP, shifted towards our DFT code", "charge": 2, "energy_eV": 2.91}, "agreement": {"on_the_sign": "they agree", "spread_eV": 0.8, "spread_as_percent_of_the_mean_size": 31}}, "explaining_quantities": {"about": "These are for the first supercell, and the charges that came out stable, except those whose energy is only an estimate. Each functional relaxes from the last one's structure, and stops once it's predicted to gain under 8 meV more (16 in r²SCAN, after its first step), so distances may be a few hundredths of an Å off its own minimum, or still the last one's. One k-point can split bonds that should be equal, by as much as 6% for a soft centre in a narrow gap, and so a splitting of that size doesn't show a real distortion. A guest's move off its site may be false too. Orbitals are Kohn–Sham ones at the supercell's one k-point, which misses the band edges, and count from that functional's own valence-band top with no correction for the cell's charge, so they aren't transition levels. The nearest atoms needn't all be bonded.", "host_band_edges_on_r²SCAN's_structure_with_the_mean_potentials_aligned": {"r²SCAN": {"valence_band_top_eV": 0.0, "conduction_band_bottom_eV": 4.45}, "HSE06": {"valence_band_top_eV": -0.68, "conduction_band_bottom_eV": 5.02}}, "host_static_permittivity_in_r²SCAN_principal_values": [15.6, 15.6, 15.6], "r²SCAN": {"moments_and_shares": "within VASP's atomic spheres", "by_charge": {"+5": {"nearest_atoms_Å": {"O": [1.87, 1.87, 1.87, 1.87, 1.87, 1.87]}, "largest_move_of_a_host_atom_Å": 0.38, "the_cell's_moment_μB": 3, "moment_on_the_guest_μB": 2.45, "highest_filled_orbital": {"eV": -0.19, "percent_on_the_guest": 0}, "lowest_empty_orbital": {"eV": 0.64, "percent_on_the_guest": 73}}, "+4": {"nearest_atoms_Å": {"O": [1.86, 1.86, 1.94, 1.94, 1.95, 1.95]}, "largest_move_of_a_host_atom_Å": 0.39, "the_cell's_moment_μB": 2, "moment_on_the_guest_μB": 1.8, "highest_filled_orbital": {"eV": 0.23, "percent_on_the_guest": 67}, "lowest_empty_orbital": {"eV": 1.04, "percent_on_the_guest": 78}}, "+3": {"nearest_atoms_Å": {"O": [1.97, 1.97, 1.97, 1.97, 1.97, 1.97]}, "largest_move_of_a_host_atom_Å": 0.25, "the_cell's_moment_μB": 1, "moment_on_the_guest_μB": 1.01, "highest_filled_orbital": {"eV": 0.51, "percent_on_the_guest": 69}, "lowest_empty_orbital": {"eV": 2.18, "percent_on_the_guest": 89}}, "+2": {"is_settled": false, "nearest_atoms_Å": {"O": [2.03, 2.03, 2.03, 2.03, 2.03, 2.03]}, "largest_move_of_a_host_atom_Å": 0.18, "the_cell's_moment_μB": 0, "highest_filled_orbital": {"eV": 1.43, "percent_on_the_guest": 88}, "lowest_empty_orbital": {"eV": 3.72, "percent_on_the_guest": 77}}, "+1": {"nearest_atoms_Å": {"O": [2.15, 2.15, 2.15, 2.15, 2.15, 2.15], "Sc": [2.6, 2.6, 2.6, 2.6, 2.6, 2.6]}, "largest_move_of_a_host_atom_Å": 0.13, "the_cell's_moment_μB": 3, "moment_on_the_guest_μB": 2.86, "highest_filled_orbital": {"eV": 2.23, "percent_on_the_guest": 76}, "lowest_empty_orbital": {"eV": 4.07, "percent_on_the_guest": 71}}, "0": {"nearest_atoms_Å": {"O": [2.18, 2.18, 2.19, 2.19, 2.2, 2.2], "Sc": [2.55, 2.55, 2.56, 2.56, 2.56, 2.56]}, "largest_move_of_a_host_atom_Å": 0.08, "the_cell's_moment_μB": 2, "moment_on_the_guest_μB": 2.22, "highest_filled_orbital": {"eV": 3.49, "percent_on_the_guest": 76}, "lowest_empty_orbital": {"eV": 4.69, "percent_on_the_guest": 0}}, "-2": {"nearest_atoms_Å": {"O": [1.84, 1.84, 2.04], "Sc": [2.31]}, "largest_move_of_a_host_atom_Å": 0.25, "the_cell's_moment_μB": 0, "highest_filled_orbital": {"eV": 3.59, "percent_on_the_guest": 64}, "lowest_empty_orbital": {"eV": 4.58, "percent_on_the_guest": 9}}}}, "HSE06": {"moments_and_shares": "Hirshfeld's and Voronoi's, in our DFT code", "by_charge": {"+4": {"nearest_atoms_Å": {"O": [1.84, 1.84, 1.91, 1.91, 1.92, 1.92]}, "largest_move_of_a_host_atom_Å": 0.42, "the_cell's_moment_μB": 2, "moment_on_the_guest_μB": 1.89, "highest_filled_orbital": {"eV": -0.16, "percent_on_the_guest": 5}, "lowest_empty_orbital": {"eV": 2.99, "percent_on_the_guest": 70}}, "+3": {"nearest_atoms_Å": {"O": [2.02, 2.02, 2.02, 2.02, 2.02, 2.02]}, "largest_move_of_a_host_atom_Å": 0.23, "the_cell's_moment_μB": 5, "moment_on_the_guest_μB": 4.02, "highest_filled_orbital": {"eV": 0.02, "percent_on_the_guest": 17}, "lowest_empty_orbital": {"eV": 3.34, "percent_on_the_guest": 70}}, "+2": {"nearest_atoms_Å": {"O": [2.09, 2.09, 2.09, 2.09, 2.11, 2.11]}, "largest_move_of_a_host_atom_Å": 0.21, "the_cell's_moment_μB": 4, "moment_on_the_guest_μB": 3.49, "highest_filled_orbital": {"eV": 1.19, "percent_on_the_guest": 70}, "lowest_empty_orbital": {"eV": 4.35, "percent_on_the_guest": 60}}, "+1": {"nearest_atoms_Å": {"O": [2.16, 2.16, 2.16, 2.16, 2.16, 2.16], "Sc": [2.6, 2.6, 2.6, 2.61, 2.61, 2.61]}, "largest_move_of_a_host_atom_Å": 0.12, "the_cell's_moment_μB": 3, "moment_on_the_guest_μB": 2.8, "highest_filled_orbital": {"eV": 2.4, "percent_on_the_guest": 72}, "lowest_empty_orbital": {"eV": 5.84, "percent_on_the_guest": 29}}, "0": {"nearest_atoms_Å": {"O": [2.19, 2.19, 2.2, 2.2, 2.2, 2.2], "Sc": [2.55, 2.55, 2.55, 2.55, 2.55, 2.56]}, "largest_move_of_a_host_atom_Å": 0.07, "the_cell's_moment_μB": 2, "moment_on_the_guest_μB": 2.23, "highest_filled_orbital": {"eV": 4.0, "percent_on_the_guest": 63}, "lowest_empty_orbital": {"eV": 5.96, "percent_on_the_guest": 0}}}}, "DD-RSH-CAM": {"moments_and_shares": "Hirshfeld's and Voronoi's, in our DFT code", "by_charge": {"+4": {"nearest_atoms_Å": {"O": [1.86, 1.86, 1.87, 1.87, 2.06, 2.06]}, "largest_move_of_a_host_atom_Å": 0.4, "the_cell's_moment_μB": 4, "moment_on_the_guest_μB": 3.87, "highest_filled_orbital": {"eV": -0.18, "percent_on_the_guest": 0}, "lowest_empty_orbital": {"eV": 2.69, "percent_on_the_guest": 24}}, "+3": {"nearest_atoms_Å": {"O": [2.0, 2.0, 2.0, 2.0, 2.0, 2.0]}, "largest_move_of_a_host_atom_Å": 0.23, "the_cell's_moment_μB": 5, "moment_on_the_guest_μB": 4.25, "highest_filled_orbital": {"eV": -0.13, "percent_on_the_guest": 0}, "lowest_empty_orbital": {"eV": 5.71, "percent_on_the_guest": 59}}, "+2": {"nearest_atoms_Å": {"O": [2.08, 2.08, 2.09, 2.09, 2.11, 2.11]}, "largest_move_of_a_host_atom_Å": 0.21, "the_cell's_moment_μB": 4, "moment_on_the_guest_μB": 3.62, "highest_filled_orbital": {"eV": 1.0, "percent_on_the_guest": 69}, "lowest_empty_orbital": {"eV": 6.64, "percent_on_the_guest": 39}}, "+1": {"nearest_atoms_Å": {"O": [2.16, 2.16, 2.16, 2.16, 2.16, 2.16], "Sc": [2.6, 2.6, 2.6, 2.6, 2.6, 2.6]}, "largest_move_of_a_host_atom_Å": 0.12, "the_cell's_moment_μB": 3, "moment_on_the_guest_μB": 2.91, "highest_filled_orbital": {"eV": 2.83, "percent_on_the_guest": 74}, "lowest_empty_orbital": {"eV": 7.48, "percent_on_the_guest": 3}}, "0": {"nearest_atoms_Å": {"O": [2.2, 2.2, 2.21, 2.21, 2.21, 2.21], "Sc": [2.56, 2.56, 2.56, 2.56, 2.56, 2.56]}, "largest_move_of_a_host_atom_Å": 0.08, "the_cell's_moment_μB": 2, "moment_on_the_guest_μB": 2.66, "highest_filled_orbital": {"eV": 5.45, "percent_on_the_guest": 33}, "lowest_empty_orbital": {"eV": 7.2, "percent_on_the_guest": 10}}, "-1": {"nearest_atoms_Å": {"O": [1.97, 1.97, 2.19, 2.22]}, "largest_move_of_a_host_atom_Å": 0.2, "the_cell's_moment_μB": 1, "moment_on_the_guest_μB": 2.56, "highest_filled_orbital": {"eV": 5.21, "percent_on_the_guest": 18}, "lowest_empty_orbital": {"eV": 7.51, "percent_on_the_guest": 2}}, "-2": {"nearest_atoms_Å": {"O": [1.95, 1.95, 2.14], "Sc": [2.45]}, "largest_move_of_a_host_atom_Å": 0.35, "the_cell's_moment_μB": 2, "moment_on_the_guest_μB": 2.65, "highest_filled_orbital": {"eV": 5.44, "percent_on_the_guest": 21}, "lowest_empty_orbital": {"eV": 7.47, "percent_on_the_guest": 6}}}}}, "structure": {"host": {"relaxed_in": "r²SCAN", "relaxed_by": "our DFT code", "cell": {"a": 9.834}, "sites": [["Sc", "8a", 0, 0, 0], ["Sc", "24d", 0.2859, 0, 0.25], ["O", "48e", 0.0955, 0.1415, 0.6312]], "starting_structure": "a measured one from the Crystallography Open Database"}, "defect_in_r²SCAN": {"supercell_vectors_Å": [[0.0, 0.0, -9.834], [0.0, 9.834, 0.0], [9.834, 0.0, 0.0]], "the_16_nearest_atoms_from_the_guest_by_charge_Å": {"+5": [["O", 1.29, 0.77, 1.11], ["O", -1.29, -0.77, -1.11], ["O", 1.11, -1.29, -0.77], ["O", 0.78, 1.12, -1.29], ["O", -1.12, 1.29, 0.77], ["O", -0.78, -1.12, 1.29], ["Sc", -0.01, 0.29, 2.73], ["Sc", 0.01, -0.29, -2.73], ["Sc", 2.73, 0.01, -0.29], ["Sc", 0.29, 2.74, 0.01], ["Sc", -2.73, -0.01, 0.29], ["Sc", -0.29, -2.74, -0.01], ["O", 3.47, -1.06, 1.21], ["O", 1.21, -3.47, 1.06], ["O", 1.05, -1.21, 3.47], ["O", -3.47, 1.06, -1.21]], "+4": [["O", -1.11, 1.29, 0.76], ["O", 1.11, -1.29, -0.76], ["O", -1.33, -0.86, -1.12], ["O", 1.33, 0.86, 1.12], ["O", 0.86, 1.13, -1.32], ["O", -0.86, -1.13, 1.32], ["Sc", 0.01, 0.29, 2.67], ["Sc", -0.01, -0.29, -2.67], ["Sc", -0.32, -2.69, 0.0], ["Sc", 0.32, 2.69, 0.0], ["Sc", 2.7, 0.04, -0.29], ["Sc", -2.7, -0.04, 0.29], ["O", -3.45, 1.05, -1.21], ["O", 3.45, -1.05, 1.21], ["O", -1.2, 3.46, -1.06], ["O", 1.2, -3.46, 1.06]], "+3": [["O", 1.13, -1.35, -0.88], ["O", -1.35, -0.89, -1.13], ["O", 1.35, 0.89, 1.13], ["O", -1.13, 1.35, 0.88], ["O", 0.89, 1.13, -1.34], ["O", -0.89, -1.13, 1.34], ["Sc", -0.01, 0.32, 2.64], ["Sc", 0.01, -0.32, -2.64], ["Sc", 2.64, 0.01, -0.32], ["Sc", -2.64, -0.02, 0.32], ["Sc", 0.32, 2.64, 0.01], ["Sc", -0.32, -2.64, -0.02], ["O", 3.44, -1.06, 1.19], ["O", -3.44, 1.06, -1.19], ["O", 1.06, -1.19, 3.44], ["O", -1.19, 3.44, -1.06]], "+2, not settled": [["O", -1.14, 1.39, 0.94], ["O", 1.14, -1.39, -0.94], ["O", 0.94, 1.14, -1.38], ["O", -1.39, -0.94, -1.14], ["O", 1.39, 0.95, 1.14], ["O", -0.95, -1.15, 1.38], ["Sc", -0.01, 0.33, 2.6], ["Sc", 0.01, -0.33, -2.6], ["Sc", 2.6, 0.01, -0.33], ["Sc", 0.33, 2.6, 0.01], ["Sc", -2.6, -0.01, 0.32], ["Sc", -0.33, -2.6, -0.01], ["O", 3.43, -1.06, 1.19], ["O", 1.06, -1.19, 3.43], ["O", -3.43, 1.06, -1.19], ["O", 1.19, -3.43, 1.06]], "+1": [["O", -1.18, 1.48, 1.03], ["O", 1.17, -1.48, -1.03], ["O", 1.03, 1.18, -1.48], ["O", -1.03, -1.18, 1.48], ["O", -1.48, -1.04, -1.18], ["O", 1.48, 1.04, 1.18], ["Sc", -0.02, 0.35, 2.58], ["Sc", 2.58, 0.02, -0.35], ["Sc", 0.02, -0.35, -2.58], ["Sc", 0.35, 2.58, 0.02], ["Sc", -2.58, -0.02, 0.35], ["Sc", -0.35, -2.58, -0.02], ["O", 3.41, -1.07, 1.18], ["O", -3.41, 1.06, -1.18], ["O", 1.06, -1.18, 3.41], ["O", -1.18, 3.41, -1.07]], "0": [["O", -1.49, -1.08, -1.16], ["O", -1.16, 1.5, 1.09], ["O", 1.09, 1.16, -1.5], ["O", 1.18, -1.51, -1.07], ["O", 1.51, 1.08, 1.17], ["O", -1.08, -1.18, 1.51], ["Sc", -2.53, 0.0, 0.35], ["Sc", 0.35, 2.53, 0.0], ["Sc", 0.0, -0.35, -2.53], ["Sc", 0.01, 0.34, 2.54], ["Sc", -0.34, -2.54, 0.01], ["Sc", 2.54, -0.01, -0.34], ["O", -3.41, 1.06, -1.18], ["O", -1.17, 3.41, -1.07], ["O", -1.06, 1.18, -3.41], ["O", 1.08, -1.19, 3.42]], "-2": [["O", 0.8, -1.27, -1.07], ["O", 0.78, 0.9, 1.41], ["O", -1.43, 1.12, -0.93], ["Sc", 2.29, -0.24, 0.23], ["Sc", -0.57, -0.3, -2.35], ["Sc", -0.55, 2.32, 0.62], ["Sc", -2.6, -0.27, 0.24], ["Sc", -0.53, -0.27, 2.58], ["Sc", -0.52, -2.63, -0.12], ["O", -1.62, -1.74, 1.42], ["O", -2.0, -1.57, -1.38], ["O", -2.01, 1.09, 1.81], ["O", 0.39, 3.33, -0.94], ["O", 3.04, 1.06, -1.34], ["O", 0.86, 1.04, -3.22], ["O", 3.01, -1.53, 1.77]]}}}, "notes": {"on all the methods": ["Charges from +6 to −2 were calculated, in a supercell of 80 atoms whose images lie 9.8 Å apart. There, at one mean-value k-point, away from Γ, VASP relaxed 160 defect structures with PBEsol, and then, with r²SCAN, the best at each charge that the defect held. A relaxation stops, often at its first step in the second functional, once it is predicted to gain under 4 meV more in the first or 8 meV in the second (16 after its first step), and that gain is counted. One that runs out of steps may have up to 50 meV left. The size correction (after Kumagai and Oba) uses a static permittivity of 15.6. Of the structures in PBEsol, 96 began from random places, at charges of +5, +4, +3, +2, +1, 0, −1 and −2. Where PBEsol left other forms near the best there, the lowest few were relaxed in r²SCAN too. Last, five in PBEsol began from the best structure of a nearby charge. That stage, with its finds carried to nearby charges, lowered the first supercell's own state by 0.33 eV at 0. Its best at +6 was so far from stable in PBEsol that it was taken no further.", "Only its likeliest places and some random ones were calculated, so a lower one may have been missed.", "A guest that takes a host atom's site, and leaves that atom between the others, can count as this defect too, but the search often misses such forms. The values aren't compared with those of the two as separate defects, which may cost less.", "Only the nearest neighbours are listed, so longer bonds may be left out.", "Every value leaves out spin–orbit coupling, which in r²SCAN hardly changes the host's gap.", "The host was relaxed with its symmetry kept. On a coarser k-mesh that both codes took, VASP's gap with the supercell's PAW files differs from our DFT code's in HSE06 by −0.010 eV (−0.2%), and in DD-RSH-CAM by +0.015 eV (+0.2%).", "DD-RSH-CAM's share of exact exchange comes from the electronic permittivity in r²SCAN, and wasn't made self-consistent. Fitted to the screening in the random-phase approximation on r²SCAN's bands, its inverse range is 1.45 Å⁻¹.", "The search can still miss a lower structure. In 91 settled defects of a random sample, twelve further random starting structures at each charge that they held lowered the least energy at some Fermi level by over 0.1 eV in 11, in r²SCAN's first supercell. The median of those falls was 0.4 eV (17% of the gap), and the largest 1.9 eV. Counting unstable charges too, 27 of 424 states fell by over 0.1 eV. This record's values include no such further random structures.", "At a charge of 0, the stage with random starts replaced the search's earlier state, for a gain of under 0.5 eV. That earlier state didn't go on to any larger supercell or hybrid, where it could be the lower. ", "To scale any error here, 0.1 eV is 1.8% of this crystal's gap in HSE06. The tests and other runs of ours that the methods' notes cite mostly used earlier builds of the programs."], "on r²SCAN": ["At a charge of +2, r²SCAN in our DFT code has a state with no net spin that lies 0.07 eV lower on the same structure. It isn't known whether that state is the defect's own or has some of its charge in a band.", "At a charge of +2, HSE06's search found another spin lower, by up to 0.42 eV. That may not have been run or counted in r²SCAN, so its energy there may be too high, and a level wrong or missing.", "Aligned by the mean electrostatic potential, HSE06's valence-band top lies 0.68 eV below r²SCAN's, and its conduction-band bottom 0.57 eV above r²SCAN's, whose gap is 4.45 eV with the supercell's settings. Unless it is said below, a deep level stays put while those edges move, so its depth changes by that edge's shift.", "With r²SCAN, VASP also relaxed the states that are stable or nearly so in a larger supercell, of 160 atoms whose images lie 13.9 Å apart, and corrected them likewise. That changed their energies by +0.33 eV at +5, +0.17 eV at +4, +0.10 eV at +3, +0.02 eV at +2, −0.01 eV at +1, 0.00 eV at 0, −0.07 eV at −1 and −0.01 eV at −2. The results include those changes, while the structures and the relaxation that follows a capture are the first cell's. Any other charge takes the change of the nearest one that was repeated. Counting from the valence-band top, the first cell alone gave (+5/+4) at 0.19 eV; (+4/+3) at 0.67 eV; (+3/+2) at 1.90 eV; (+2/+1) at 2.77 eV; (+1/0) at 4.39 eV; (0/−2) at 5.54 eV. A still larger cell might move (+5/+4) by up to as much again, either way.", "The level (0/−2) takes more than one electron at once (negative U), and there the charge −1 lies 0.28 eV higher.", "At a charge of +2, it has 6 O at 2.03 Å. At a charge of +1, with three unpaired electrons and 86% of the atoms' spin on one Fe, it has 6 O at 2.15 Å and 6 Sc at 2.60 Å. At a charge of +3, with one unpaired electron and 97% of the atoms' spin on one Fe, it has 6 O at 1.97 Å. At a charge of +4, with two unpaired electrons and 88% of the atoms' spin on one Fe, it has 6 O at 1.86 to 1.95 Å. At a charge of 0, with two unpaired electrons and 82% of the atoms' spin on one Fe, it has 6 O at 2.19 Å and 6 Sc at 2.56 Å.", "At a charge of +3 the defect can capture an electron from the conduction-band bottom, which frees 3.88 eV. The atoms then move, by 1.2 amu^½ Å in mass-weighted distance, and give 0.81 eV to phonons, so the emission peaks at 3.06 eV. Of that relaxation, 0.30 eV is the correction for the cell's size, mostly for the ions' polarisation beyond it. The motion and its forces are only those within the cell. By the forces that set off that motion, the phonons' mean energy is 68 meV, and so the Huang–Rhys factor is 12. That makes the band 0.55 eV wide at half its height in the cold, and 0.59 eV at 300 K. The two states' parabolas cross 2.9 eV up, which is the classical barrier to capture without light. Any error in HSE06's gap passes into these energies. Stiff modes rule the phonons' mean energy, so the Huang–Rhys factor is a lower bound. This isn't the light of a transition within Fe's own d or f shells, which wasn't calculated. In our tests of an earlier version of this method in GaN, emission peaks were 0.15 to 0.9 eV too low, or 4 to 26% of its gap.", "Where Fe has a partly filled d or f shell, its levels are less sure, since r²SCAN misplaces such a shell. The spin isn't settled, since in the first supercell, with four unpaired electrons the charge of +2 lies only about 0.10 eV higher than with none. That near the valence-band top, and at so high a charge, (+5/+4) may not lie in the gap at all, given the error of the correction for the cell's size. That near the conduction-band bottom, and at so high a charge, (0/−2) may not lie in the gap at all, given the error of the correction for the cell's size. At a charge of +5 the correction for the cell's size is 3.3 eV. It takes the charge as a point, and hasn't been tested here at so high a charge, so what rests on that state is less sure than usual.", "With the Fermi level less than 1.55 eV above the valence-band top its energy is below zero, so it would form until it had pushed the Fermi level back.", "The size correction reaches 3.3 eV in the first supercell, so the energy at a charge of +5 and +4 is less sure. The level (+5/+4) lies inside r²SCAN's own valence band, and would leave the gap if it moved with that edge to HSE06's. The level (+4/+3) lies inside r²SCAN's own valence band, and would leave the gap if it moved with that edge to HSE06's. The level (0/−2) lies inside r²SCAN's own conduction band, and would leave the gap if it moved with that edge to HSE06's. By this method, the last hole at a charge of +5 is bound hardly more deeply, if at all, than one that traps itself in the perfect crystal, which gains 0.43 eV with its self-interaction avoided. So it may belong or pass to the host, and that charge may not be stable. Its structure at a charge of +5 and −2 isn't described here, and may differ by bonds that are broken or made. HSE06 often makes so wide a gap too narrow, by a few tenths of an eV or, in the widest, by over 2 eV, so levels may lie further from one edge or both than is given, and one just inside the true gap may be missed. The edges' error also passes into the formation energies of charged states, and of those with a shallow or localised carrier.", "The chemical potentials rest on energies at 0 K in r²SCAN, by our DFT code, of the elements, the host and any competing phases, each relaxed within its symmetry and searched for lower magnetic states in small cells. Those phases were picked from lists of known and predicted crystals by earlier calculations and learned potentials' estimates, so one may have been missed. Unmeasured cells that seem to be only the host with a little of the guest weren't counted."], "on HSE06": ["Our DFT code then relaxed the perfect cell and 16 of the defect's structures in HSE06, on the same lattice. The perfect cell's atoms moved by up to 0.01 Å, which gained 0.02 eV, and the defect's structures were given the same moves beforehand. The valence-band top and the gap of 5.71 eV are HSE06's by our DFT code for the crystal's own cell, whose atoms were relaxed likewise, but on a k-mesh and with its symmetry kept. That widened the gap by 0.02 eV.", "At each structure's end our DFT code searched for a lower electronic state, with the net spin free. The atoms were held in that search, so it can miss a state that is lower only once they have moved. At a charge of +2 the state that counts is that search's, with four unpaired electrons, and lies 0.42 eV below the state with no net spin from which the search began, which is part of its gain on relaxing. At a charge of −2 the state that counts is that search's, with opposed moments and no net spin, and lies 0.28 eV below the state with no net spin from which the search began, which is part of its gain on relaxing.", "At a charge of +4 the defect was also relaxed from the structure and spin that it has in DD-RSH-CAM, which gave no clearly lower state that it holds tightly. At a charge of −2 the defect was also relaxed from the structure and spin that it has in DD-RSH-CAM, which gave no clearly lower state that it holds tightly. At a charge of −1 the defect was also relaxed from the structure and spin that it has in DD-RSH-CAM, which gave the state that counts, whose gain on relaxing is from there.", "With r²SCAN, VASP also relaxed the states that are stable or nearly so in a larger supercell, of 160 atoms whose images lie 13.9 Å apart, and corrected them likewise. That changed their energies by +0.33 eV at +5, +0.17 eV at +4, +0.10 eV at +3, +0.02 eV at +2, −0.01 eV at +1, 0.00 eV at 0, −0.07 eV at −1 and −0.01 eV at −2. HSE06 wasn't run in that cell, and its energies at those charges are given the same changes. A still larger cell might move a level by up to as much again, either way. Any other charge takes the change of the nearest one that was repeated.", "As the Fermi level rises through the gap, the defect's charge goes from +4 to +3, then +2, then +1, then 0. (+4/+3) lies 0.51 eV above the valence-band top and 5.20 eV below the conduction-band bottom. (+3/+2) lies 1.60 eV above the valence-band top and 4.11 eV below the conduction-band bottom. (+2/+1) lies 3.04 eV above the valence-band top and 2.68 eV below the conduction-band bottom. (+1/0) lies 4.96 eV above the valence-band top and 0.75 eV below the conduction-band bottom. No negative state was found to be stable in the gap (though the crossing (0/−1) lies only 0.34 eV inside the conduction band).", "Counting from the valence-band top, the study from r²SCAN's energies, in HSE06's gap of 5.69 eV on r²SCAN's structure, has (+5/+4) at 0.03 eV; (+4/+3) at 0.59 eV; (+3/+2) at 1.82 eV; (+2/+1) at 2.75 eV; (+1/0) at 4.39 eV; (0/−2) at 5.53 eV.", "At a charge of +2, with four unpaired electrons and 87% of the atoms' spin on one Fe, it has 6 O at 2.09 to 2.11 Å. At a charge of +3, with five unpaired electrons and 80% of the atoms' spin on one Fe, it has 6 O at 2.02 Å. At a charge of +1, with three unpaired electrons and 89% of the atoms' spin on one Fe, it has 6 O at 2.16 Å and 6 Sc at 2.60 Å. At a charge of +4, with two unpaired electrons and 88% of the atoms' spin on one Fe, it has 6 O at 1.84 to 1.92 Å. At a charge of 0, with two unpaired electrons and 82% of the atoms' spin on one Fe, it has 6 O at 2.20 Å and 6 Sc at 2.55 Å.", "At a charge of −2 it can rearrange, but the best such structure that was found misses being stable by 0.40 eV where it comes nearest: it has 3 O at 1.86 to 2.05 Å.", "The defect's own relaxation in HSE06 gained 0.08 eV at +5, 0.07 eV at +4, 0.02 eV at +3, 0.43 eV at +2, 0.01 eV at +1, 0.01 eV at 0, 0.07 eV at −1 and 0.41 eV at −2.", "At a charge of +1 the defect can capture a hole from the valence-band top, which frees 3.04 eV. The atoms then move, by 1.4 amu^½ Å in mass-weighted distance, and give 0.93 eV to phonons, so the emission peaks at 2.10 eV. Of that relaxation, 0.34 eV is the correction for the cell's size, mostly for the ions' polarisation beyond it. The motion and its forces are only those within the cell. By the forces that set off that motion, the phonons' mean energy is 70 meV, and so the Huang–Rhys factor is 13. That makes the band 0.60 eV wide at half its height in the cold, and 0.64 eV at 300 K. The two states' parabolas cross 1.2 eV up, which is the classical barrier to capture without light. Any error in HSE06's gap passes into these energies. Stiff modes rule the phonons' mean energy, so the Huang–Rhys factor is a lower bound. This isn't the light of a transition within Fe's own d or f shells, which wasn't calculated. This hybrid's light, as it's calculated here, wasn't checked against measurement.", "Where Fe has a partly filled d or f shell, its levels are less sure, since its starting structures and spins come from semilocal functionals, and a hybrid too can misplace such a shell.", "HSE06 often makes so wide a gap too narrow, by a few tenths of an eV or, in the widest, by over 2 eV, so levels may lie further from one edge or both than is given, and one just inside the true gap may be missed."], "on DD-RSH-CAM": ["Our DFT code then relaxed the perfect cell and 16 of the defect's structures in DD-RSH-CAM, on the same lattice. The perfect cell's atoms moved by up to 0.02 Å, which gained 0.06 eV, and the defect's structures were given the same moves beforehand. The valence-band top and the gap of 7.28 eV are DD-RSH-CAM's by our DFT code for the crystal's own cell, whose atoms were relaxed likewise, but on a k-mesh and with its symmetry kept. That widened the gap by 0.05 eV. DD-RSH-CAM's share of exact exchange falls from 100% at short range to 24% at long range, which is the inverse of the crystal's electronic permittivity, and is half way between at 0.3 Å.", "At each structure's end our DFT code searched for a lower electronic state, with the net spin free. The atoms were held in that search, so it can miss a state that is lower only once they have moved. At a charge of +3 the state that counts is that search's, with five unpaired electrons, and lies 1.68 eV below the state with one unpaired electron from which the search began, which is part of its gain on relaxing. At a charge of +2 the state that counts is that search's, with four unpaired electrons, and lies 1.59 eV below the state with no net spin from which the search began, which is part of its gain on relaxing. At a charge of −2 the state that counts is that search's, with two unpaired electrons, and lies 1.67 eV below the state with no net spin from which the search began, which is part of its gain on relaxing.", "At a charge of +4 the defect was also relaxed from the structure and spin that it has in HSE06, which gave no clearly lower state that it holds tightly. At a charge of −1 the defect was also relaxed from the structure and spin that it has in HSE06, which gave no clearly lower state that it holds tightly. At a charge of −2 the defect was also relaxed from the structure and spin that it has in HSE06, which gave no clearly lower state that it holds tightly.", "With r²SCAN, VASP also relaxed the states that are stable or nearly so in a larger supercell, of 160 atoms whose images lie 13.9 Å apart, and corrected them likewise. That changed their energies by +0.33 eV at +5, +0.17 eV at +4, +0.10 eV at +3, +0.02 eV at +2, −0.01 eV at +1, 0.00 eV at 0, −0.07 eV at −1 and −0.01 eV at −2. DD-RSH-CAM wasn't run in that cell, and its energies at those charges are given the same changes. A still larger cell might move a level by up to as much again, either way. Any other charge takes the change of the nearest one that was repeated.", "As the Fermi level rises through the gap, the defect's charge goes from +4 to +3, then +2, then +1, then 0, then −1, then −2. (+4/+3) lies 0.17 eV above the valence-band top and 7.10 eV below the conduction-band bottom. (+3/+2) lies 2.82 eV above the valence-band top and 4.46 eV below the conduction-band bottom. (+2/+1) lies 4.73 eV above the valence-band top and 2.55 eV below the conduction-band bottom. (+1/0) lies 6.47 eV above the valence-band top and 0.80 eV below the conduction-band bottom. (0/−1) lies 6.94 eV above the valence-band top and 0.34 eV below the conduction-band bottom. (−1/−2) lies 7.12 eV above the valence-band top and 0.15 eV below the conduction-band bottom.", "Counting from the valence-band top, the study from r²SCAN's energies, in HSE06's gap of 5.7 eV, has (+5/+4) at 0.03 eV; (+4/+3) at 0.59 eV; (+3/+2) at 1.82 eV; (+2/+1) at 2.75 eV; (+1/0) at 4.39 eV; (0/−2) at 5.53 eV. That puts (+5/+4) 5.66 eV, (+4/+3) 5.10 eV, (+3/+2) 3.88 eV, (+2/+1) 2.95 eV, (+1/0) 1.30 eV and (0/−2) 0.16 eV below HSE06's conduction-band bottom.", "At a charge of +2, with four unpaired electrons and 90% of the atoms' spin on one Fe, it has 6 O at 2.08 to 2.11 Å. At a charge of +3, with five unpaired electrons and 85% of the atoms' spin on one Fe, it has 6 O at 2.00 Å. At a charge of +1, with three unpaired electrons and 90% of the atoms' spin on one Fe, it has 6 O at 2.16 Å and 6 Sc at 2.60 Å. At a charge of +4, with four unpaired electrons and 89% of the atoms' spin on one Fe, it has 6 O at 1.86 to 2.06 Å. At a charge of 0, with two unpaired electrons and 79% of the atoms' spin on one Fe, it has 6 O at 2.21 Å and 6 Sc at 2.56 Å.", "The defect's own relaxation in DD-RSH-CAM gained 0.08 eV at +5, 0.13 eV at +4, 1.75 eV at +3, 1.62 eV at +2, 0.02 eV at +1, 0.06 eV at 0, 0.80 eV at −1 and 2.31 eV at −2.", "At a charge of +3 the defect can capture an electron from the conduction-band bottom, which frees 4.46 eV. The atoms then move, by 1.7 amu^½ Å in mass-weighted distance, and give 1.31 eV to phonons, so the emission peaks at 3.15 eV. Of that relaxation, 0.35 eV is the correction for the cell's size, mostly for the ions' polarisation beyond it. The motion and its forces are only those within the cell. By the forces that set off that motion, the phonons' mean energy is 73 meV, and so the Huang–Rhys factor is 18. That makes the band 0.73 eV wide at half its height in the cold, and 0.77 eV at 300 K. The two states' parabolas cross 1.9 eV up, which is the classical barrier to capture without light. Any error in DD-RSH-CAM's gap passes into these energies. Stiff modes rule the phonons' mean energy, so the Huang–Rhys factor is a lower bound. This isn't the light of a transition within Fe's own d or f shells, which wasn't calculated. This hybrid's light, as it's calculated here, wasn't checked against measurement.", "Where Fe has a partly filled d or f shell, its levels are less sure, since its starting structures and spins come from semilocal functionals, and a hybrid too can misplace such a shell. That near the valence-band top, and at so high a charge, (+4/+3) may not lie in the gap at all, given the error of the correction for the cell's size. That near the conduction-band bottom, and at so high a charge, (−1/−2) may not lie in the gap at all, given the error of the correction for the cell's size.", "The charge −1 is stable by only 0.09 eV, which is within this method's error, so it may not be stable at all. In our tests on oxides of Zn, Cd or main-group metals, DD-RSH-CAM's gap was usually wider than the measured one, in nine of them by 0.7 eV on average. So this gap may be too wide, and levels may lie nearer one edge or both than is given."]}, "run_times": ["HSE06 single point, with a search for lower states, in our DFT code, 2 runs (80 to 81 atoms): 520 to 1,312 s each on 8 vCPUs (AMD EPYC).", "HSE06 relaxation, with a search for lower states, in our DFT code, 17 runs (80 to 81 atoms): 392 to 9,532 s each on 8 vCPUs (AMD EPYC, Intel Xeon).", "HSE06 band edges of the host in our DFT code (40 atoms): 44 s on 16 vCPUs (AMD EPYC).", "HSE06 relaxation of the host's own cell in our DFT code (40 atoms): 368 s on 8 vCPUs (Intel Xeon).", "HSE06 band edges of the host in our DFT code (40 atoms): 79 s on 8 vCPUs (AMD EPYC).", "DD-RSH-CAM single point, with a search for lower states, in our DFT code, 2 runs (80 to 81 atoms): 839 to 3,788 s each on 8 vCPUs (AMD EPYC, Intel Xeon).", "DD-RSH-CAM relaxation, with a search for lower states, in our DFT code, 17 runs (80 to 81 atoms): 539 to 19,815 s each on 8 vCPUs (AMD EPYC, Intel Xeon).", "DD-RSH-CAM band edges of the host in our DFT code, 2 runs (40 atoms): 67 to 193 s each on 16 vCPUs (AMD EPYC, Intel Xeon).", "DD-RSH-CAM relaxation of the host's own cell in our DFT code (40 atoms): 847 s on 8 vCPUs (Intel Xeon).", "HSE06 single point of a reference in our DFT code (1 atoms): 72 s on 8 vCPUs (AMD EPYC).", "r²SCAN single point, with a search for lower states, in our DFT code, 8 runs (80 to 81 atoms): 65 to 1,080 s each on 8 vCPUs (AMD EPYC, Intel Xeon).", "r²SCAN single point of a reference in our DFT code (1 atoms): 8 s on 8 vCPUs (AMD EPYC).", "G₀W₀ of the host in our DFT code (40 atoms): 17 s on 16 vCPUs (AMD EPYC).", "G₀W₀ of a doped supercell in our DFT code (81 atoms): 183 s on 16 vCPUs (Intel Xeon)."]}